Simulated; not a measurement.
{"step": "Si–Si + HF → Si–F + H–Si", "site": "one of the stack's own Si–Si bonds", "place": "0.2 Å into the amorphous SiO₂ from interface 2, Si(001) under SiO₂", "stack": "SiO₂ on Si(001)", "series": ["the reactions of one bond (at Si6–Si144, one of the stack's own Si–Si bonds) in a stack of SiO₂ on Si(001), by the reagent"], "model": "The clean cell has 258 atoms and is 12.2 × 12.2 Å in the plane. It repeats 18 Å of Si and 12 Å of amorphous SiO₂, with no vacuum. In the plane the Si has r²SCAN's lattice constant (a = 5.444 Å). The film is one small, fully bonded network of about 2.3 g/cm³, which stands in for the glass. The channel's atoms with one, two and three bonds to O number 2, 6 and 2 at interface 1, and 4, 5 and 2 at interface 2. The cell is one of 48 networks that were annealed by switching bonds under a model of springs, with six H atoms on chosen sorts of site. The learned potential PET-MAD relaxed the lowest, and r²SCAN chose among eight for a low energy, a clean gap, a small field in the channel and a usual density. The cell was aged until 47 anneals and pushes with PET-MAD proposed nothing that r²SCAN put 0.01 eV lower. r²SCAN then relaxed its atoms and its period. A real interface has many local structures, and this is only one.", "method": "Plane-wave PAW DFT in our DFT code, with waves that fade out about a cutoff of 510 eV and end at 561, the one k-point (¼, ¼, ¼) and 0.01 eV of Gaussian smearing. A model of springs sketched routes for this step, with its possible partners and the sides from which they meet. A learned potential followed those, and proposed 2 routes. The meta-GGA r²SCAN took a single point at each one's top, and relaxed the ends of each, with all atoms free in a fixed lattice. It ran a climbing-image nudged elastic band of five inner images on 1 of them. The screened hybrid HSE06 then relaxed that route's ends and band again. The values in the double range-separated hybrid HISS are single points on HSE06's structures. The values in r²SCAN+rVV10 and the GGA RPBE are single points on r²SCAN's structures. The periodic images of each stage's fitted dipole are removed by this study's own model of layered dielectrics. Every functional's start, top and end were solved with a search for lower electronic states. This is one step at one site of one model, and another mechanism can be lower. The energies have no vibrations, tunnelling or temperature.", "known_errors": "Against 10 measured activation energies of H₂'s reaction with dangling bonds and of the H's loss, with zero-point terms, HSE06 was 0.35 eV off on average (16% of their size). That missed our marks, but beat predicting no change between like cases. The others' mean misses were: HISS 0.36 eV (17%), r²SCAN 0.39 eV (18%). At the Si and Ge of a channel, its barriers counted from H₂ in the gas were on average 0.33 eV too low (21%), and its energies to free an H atom 0.48 eV too high (18%). Some of the measured barriers count from H₂ dissolved in the oxide, which could move that first error by 0.1 eV (6%) either way. Those are all in Si, SiGe, SiC or SiO₂, and no other material's, passivant's or step's energy was checked. In 162 cases drawn at random, a wider search from another seed found a top over 0.1 eV lower in r²SCAN for 11, by up to 1.05 eV (65% of its barrier). In 124 cases, VASP's r²SCAN barrier on the same structures differed by 0.01 eV on average (0.9%).", "notes": ["In HSE06 the path passes a well of at least 0.80 eV, so it is more than one step, and only one of its tops was climbed."], "conventions": "The reaction energy is the end's less the start's. Each is this route's own local minimum, with the reactants or the products side by side, and their lowest form can lie well under it. Atoms keep their numbers in the clean stack, but for added ones and the site's own H, which follow those, and z runs across the layers. Each near atom is given in one periodic image, so a bond may cross the cell's edge. An IAO charge is an atom's charge in our DFT code's intrinsic atomic orbitals.", "bonds_in_HSE06": {"broken": ["Si6–Si144", "F259–H260"], "formed": ["Si6–F259", "Si144–H260"]}, "barrier_eV": {"HSE06": 1.01, "HISS": 1.1, "r²SCAN": 0.86, "r²SCAN+rVV10": 0.86, "RPBE": 0.78}, "reverse_barrier_eV": {"HSE06": 2.16, "HISS": 2.33, "r²SCAN": 2.11, "r²SCAN+rVV10": 2.11, "RPBE": 1.9}, "reaction_energy_eV": {"HSE06": -1.16, "HISS": -1.23, "r²SCAN": -1.26, "r²SCAN+rVV10": -1.26, "RPBE": -1.12}, "eV over the neutral site alone and HF in the gas": {"start": {"HSE06": 1.2, "HISS": 1.19, "r²SCAN": 0.98, "r²SCAN+rVV10": 0.82, "RPBE": 1.63}, "top": {"HSE06": 2.21, "HISS": 2.29, "r²SCAN": 1.84, "r²SCAN+rVV10": 1.67, "RPBE": 2.41}, "end": {"HSE06": 0.05, "HISS": -0.05, "r²SCAN": -0.28, "r²SCAN+rVV10": -0.44, "RPBE": 0.51}}, "agreement_of_the_functionals": {"spread_of_the_barrier": "0.32 eV, or 32% of HSE06's barrier", "all_give_the_reaction_energy_one_sign": true}, "paths": {"HSE06": {"distance_along_it_angstrom": [0.0, 1.5, 2.97, 3.91, 5.52, 7.69, 9.47], "uncorrected_energy_eV": [0.0, 1.01, 0.17, -0.73, 0.06, -0.83, -1.16], "lengths_angstrom": {"Si6–Si144": [2.37, 2.7, 3.11, 3.11, 3.14, 3.17, 3.13], "Si6–F259": [2.64, 2.47, 2.08, 1.65, 2.89, 1.62, 1.61], "Si144–H260": [2.4, 1.73, 1.52, 1.49, 1.55, 1.49, 1.49], "F259–H260": [0.96, 1.32, 2.29, 2.18, 2.69, 2.18, 2.23]}}, "r²SCAN": {"distance_along_it_angstrom": [0.0, 1.51, 2.73, 3.72, 4.89, 6.21, 7.38], "uncorrected_energy_eV": [0.0, 0.86, -0.08, -0.29, -0.91, -1.1, -1.26], "lengths_angstrom": {"Si6–Si144": [2.37, 2.69, 3.13, 3.08, 3.14, 3.16, 3.13], "Si6–F259": [2.66, 2.48, 2.86, 1.9, 1.64, 1.61, 1.62], "Si144–H260": [2.42, 1.74, 1.54, 1.51, 1.49, 1.49, 1.48], "F259–H260": [0.96, 1.31, 2.59, 2.24, 2.2, 2.2, 2.24]}}}, "hydrogen's_vibrations_in_r²SCAN": {"moving_atoms_with_all_others_held": ["H260"], "harmonic_modes_per_cm": {"start": [710, 1010, 3099], "top": ["890i", 819, 1673], "end": [743, 1162, 2120]}, "zero_point_energy_to_add_eV": {"barrier": {"H": -0.144, "D": -0.102}, "reverse_barrier": {"H": -0.095, "D": -0.067}, "reaction_energy": {"H": -0.049, "D": -0.035}}}, "rates": {"about": "Estimates as (kT/h) exp(−barrier/kT), with any zero-point term above, and with no entropy or tunnelling. They are for atoms that already lie as at that end, so the supply of a reactant isn't in them. A barrier under 0.15 eV has none, nor has a path with no top between its ends, or an end that is held or that lies over a dip. The isotope ratio is from the harmonic partition functions of the modes above. An error of 0.1 eV is a factor of 18 at 125 °C, and of 6 at 400 °C.", "forward at 125 °C": {"log10_per_second": {"HSE06": 2.0, "HISS": 0.8, "r²SCAN": 3.9, "r²SCAN+rVV10": 3.9, "RPBE": 4.9}, "spread_in_decades": 4.1, "rate_over_that_with_D_for_every_moving_H": 3.6}, "forward at 400 °C": {"log10_per_second": {"HSE06": 6.7, "HISS": 6.0, "r²SCAN": 7.8, "r²SCAN+rVV10": 7.8, "RPBE": 8.4}, "spread_in_decades": 2.4, "rate_over_that_with_D_for_every_moving_H": 2.3}, "reverse at 125 °C": {"log10_per_second": {"HSE06": -13.2, "HISS": -15.4, "r²SCAN": -12.6, "r²SCAN+rVV10": -12.6, "RPBE": -9.9}, "spread_in_decades": 5.5, "rate_over_that_with_D_for_every_moving_H": 2.3}, "reverse at 400 °C": {"log10_per_second": {"HSE06": -2.3, "HISS": -3.6, "r²SCAN": -1.9, "r²SCAN+rVV10": -1.9, "RPBE": -0.4}, "spread_in_decades": 3.2, "rate_over_that_with_D_for_every_moving_H": 1.8}}, "electrons_in_HSE06": {"gap of Si, eV": 1.13, "start": {"iao_charges": {"F259": -0.45, "H260": 0.43, "Si6": 0.47, "Si144": 1.43}}, "top": {"iao_charges": {"F259": -0.59, "H260": 0.13, "Si6": 0.68, "Si144": 1.56}}, "end": {"iao_charges": {"F259": -0.53, "H260": -0.23, "Si6": 1.07, "Si144": 1.62}}}, "ends_in_HSE06": {"start": [{"atom": "F259", "bonds_angstrom": {"H260": 0.955}}, {"atom": "H260", "bonds_angstrom": {"F259": 0.955}}, {"atom": "Si6", "bonds_angstrom": {"O185": 1.678, "Si16": 2.316, "Si144": 2.368, "Si18": 2.373}, "bond_angles_degrees": [101.9, 103.7, 111.1, 111.8, 114.1, 114.5]}, {"atom": "Si144", "bonds_angstrom": {"O209": 1.612, "O184": 1.635, "O206": 1.683, "Si6": 2.368}, "bond_angles_degrees": [104.8, 106.3, 108.6, 110.6, 111.2, 115.0]}], "end": [{"atom": "F259", "bonds_angstrom": {"Si6": 1.615}}, {"atom": "H260", "bonds_angstrom": {"Si144": 1.486}}, {"atom": "Si6", "bonds_angstrom": {"F259": 1.615, "O185": 1.627, "Si16": 2.356, "Si18": 2.407}, "bond_angles_degrees": [92.1, 103.8, 105.6, 106.1, 119.3, 130.8]}, {"atom": "Si144", "bonds_angstrom": {"H260": 1.486, "O209": 1.61, "O184": 1.625, "O206": 1.634}, "bond_angles_degrees": [96.7, 110.6, 111.0, 111.9, 112.4, 113.4]}]}, "near_atoms_in_HSE06_angstrom": {"start": {"H260": [-0.19, -0.88, -0.36], "F259": [-0.95, -1.34, 0.01], "Si6": [-0.65, 0.95, 1.29], "Si144": [0.93, 1.24, -0.46], "O206": [0.81, -0.16, -1.38], "O185": [-2.21, 0.63, 0.77], "Si18": [0.33, -0.8, 2.55], "Si161": [-0.01, -0.93, -2.6], "O209": [0.4, 2.48, -1.34], "O184": [2.47, 1.48, 0.04], "O250": [-1.47, -0.28, -2.65], "Si9": [1.46, -2.53, 1.4], "O187": [-0.24, -2.47, -2.19], "O188": [0.79, -3.23, 0.05], "Si174": [-0.48, -3.48, -0.93], "Si16": [-0.87, 2.89, 2.54], "O217": [-1.91, -3.59, -0.15], "Si5": [-3.62, -0.14, 1.18], "Si170": [0.32, 3.3, -2.73], "Si10": [3.64, 1.88, 1.17], "Si29": [2.15, -0.23, 3.91], "O229": [-0.72, 2.55, -3.72], "Si15": [-3.23, -2.03, 2.5], "O215": [-2.95, 3.04, -2.42], "Si4": [-2.79, -3.92, 1.18], "H136": [-1.74, 4.55, -0.06], "O135": [2.31, 4.27, 1.02], "Si25": [-2.78, 2.24, 3.78], "Si20": [2.82, 3.63, 2.46], "O218": [4.12, 2.2, -2.71]}, "top, those over 0.1 Å from the start": {"H260": [0.0, 0.0, 0.0], "F259": [-0.56, -1.19, -0.14], "Si6": [-0.72, 0.8, 1.32], "Si144": [1.06, 1.2, -0.67], "O206": [1.12, 0.06, -1.82], "O185": [-2.25, 0.52, 0.78], "O209": [0.35, 2.54, -1.2], "O187": [-0.07, -2.45, -2.21], "O188": [0.85, -3.29, 0.1], "Si174": [-0.43, -3.33, -0.89], "Si16": [-0.84, 2.87, 2.43], "O217": [-1.88, -3.37, -0.11], "Si170": [0.29, 3.36, -2.61], "O229": [-0.71, 2.6, -3.63]}, "end, those over 0.1 Å from the start": {"H260": [1.04, 1.29, 0.76], "F259": [-0.88, 1.32, -0.38], "Si6": [-1.01, 0.83, 1.16], "Si144": [1.49, 1.34, -0.65], "O206": [1.11, -0.02, -1.48], "O185": [-2.43, 0.1, 0.87], "Si18": [0.24, -0.81, 2.39], "Si161": [0.1, -0.8, -2.49], "O209": [0.95, 2.65, -1.41], "O184": [3.08, 1.48, -0.34], "O250": [-1.39, -0.2, -2.51], "O187": [-0.19, -2.32, -2.02], "Si16": [-0.96, 2.8, 2.45], "O217": [-1.86, -3.33, -0.04], "Si5": [-3.93, -0.35, 1.32], "Si170": [0.5, 3.39, -2.77], "Si10": [3.87, 1.89, 1.05], "Si29": [2.08, -0.22, 3.8], "O229": [-0.62, 2.55, -3.6], "Si15": [-3.37, -2.15, 2.65], "O215": [-2.88, 3.12, -2.39], "O135": [2.29, 4.24, 0.93], "Si20": [2.84, 3.57, 2.34], "O218": [4.14, 2.24, -2.84]}}, "run_times": ["r²SCAN relaxation in our DFT code (258 atoms): 66 s on 16 vCPUs (AMD EPYC).", "r²SCAN single point with a search for lower states in our DFT code, 4 runs (258 to 260 atoms): 101 to 135 s each on 16 vCPUs (AMD EPYC).", "sketches of the reaction's routes from a model of springs: 3 s on 2 vCPUs (AMD EPYC).", "searches for saddles and their ends with a learned potential, and not DFT (260 atoms): 68 s on one shared H100.", "r²SCAN single point in our DFT code, 2 runs (260 atoms): 30 to 39 s each on 16 vCPUs (AMD EPYC).", "r²SCAN relaxation of a reaction's end in our DFT code, 4 runs (260 atoms): 63 to 81 s each on 16 vCPUs (AMD EPYC).", "r²SCAN elastic band in our DFT code (260 atoms): 1,030 s on 16 vCPUs (AMD EPYC).", "HSE06 relaxation in our DFT code (258 atoms): 20 s on one H100.", "HSE06 single point with a search for lower states in our DFT code, 4 runs (258 to 260 atoms): 33 to 41 s each on one H200.", "HSE06 relaxation of a reaction's end in our DFT code, 2 runs (260 atoms): 184 to 198 s each on 16 vCPUs (AMD EPYC).", "HSE06 elastic band in our DFT code (260 atoms): 2,048 s on 32 vCPUs (AMD EPYC).", "HISS single point with a search for lower states in our DFT code, 4 runs (258 to 260 atoms): 50 to 60 s each on one H200.", "RPBE single point with a search for lower states in our DFT code, 4 runs (258 to 260 atoms): 65 to 96 s each on 16 vCPUs (AMD EPYC).", "r²SCAN+rVV10 single point with a search for lower states in our DFT code, 4 runs (258 to 260 atoms): 95 to 108 s each on 16 vCPUs (AMD EPYC).", "r²SCAN displacements of hydrogen in our DFT code, 3 runs (260 atoms): 126 to 154 s each on 16 vCPUs (AMD EPYC)."]}